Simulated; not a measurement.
{"formula": "SrLa6In5", "space_group": "Immm", "property": "orbital make-up of the electronic states", "method": {"name": "r²SCAN, with Löwdin's projections of the states", "program": "our DFT code", "known_error": "In our tests on 61 crystals, our DFT code and VASP agreed within 0.05 eV on a centre and 1 point on a share nine times in ten, but another choice of orbitals often changes a share by 10 to 60% of itself, and typically moves a centre by 0.1 eV, or by 0.3 for an early metal's d and 0.7 for a metal's p."}, "notes": ["Our DFT code projects the states on free atoms' orbitals, made orthogonal by Löwdin's method, and our own script averages over energy, so counts and shares are approximate.", "A shell's centre is the mean energy of the middle 80% of its filled states, over all its element's atoms, and its marks are the means around their 10% and 90% points. Its count includes its share of the bonds, so a formally empty shell has one too.", "Energies are from the Fermi level, and states are counted down to −12 eV, or −17 for La 5d, In 5s and In 5p. A shell may have gaps between its marks, so its centre is a mean and needn't be a level. Weight in a distant band can pull a mark far out, and the centre too.", "Densities of states are of both spins, and are converged to about 5%, except beside narrow peaks and in dips. Those at the Fermi level are averaged over about 0.1 eV, so beside a steep edge they take in its tail.", "The rest of the states lies in shells that aren't named, such as most elements' outer s, or in no orbital, as between the atoms. Most metals' empty p shells aren't projected on, so their neighbours' counts and shares take in part of that weight.", "The empty d shell of Sr is projected on for the shares, and not for the counts.", "The d shells of Sr and La are wide enough to take in part of the neighbours' states, so their weight in the filled states and at the Fermi level can be too high.", "The f shell of La is empty in the free atom, so its count is mixed in from other states, and its weight in the filled states and at the Fermi level depends much on the projection.", "These states are calculated without spin–orbit coupling, which would split In 5p."], "caution": "The crystal's structure or ground state is in some doubt; see the notes after the results.", "structure": {"cell": {"a": 5.86, "b": 7.475, "c": 17.729}, "sites": [["Sr", "2a", 0, 0, 0], ["La", "4h", 0, 0.2119, 0.5], ["La", "8l", 0, 0.2596, 0.1798], ["In", "2d", 0.5, 0, 0.5], ["In", "4i", 0, 0, 0.3312], ["In", "4j", 0.5, 0, 0.1445]], "relaxed_in": "r²SCAN", "starting_structure": "a calculated one from the Alexandria database"}, "values": {"filled_shells": {"La 5d": {"electrons_per_atom": 2.2, "centre_eV": -1.5, "lower_mark_eV": -4.9, "upper_mark_eV": -0.2}, "La 4f": {"electrons_per_atom": 0.1, "centre_eV": -0.83, "lower_mark_eV": -2.9, "upper_mark_eV": -0.1}, "In 5s": {"electrons_per_atom": 1.2, "centre_eV": -5.25, "lower_mark_eV": -6.0, "upper_mark_eV": -3.9}, "In 5p": {"electrons_per_atom": 2.1, "centre_eV": -1.33, "lower_mark_eV": -2.8, "upper_mark_eV": -0.3}}, "states_at_the_fermi_level_per_eV_per_atom": 0.85, "mean_states_per_eV_per_atom_in_ranges_from_the_fermi_level": {"−1.5 to 0 eV": 0.9, "−0.3 to 0 eV": 0.86, "0 to 0.3 eV": 0.86, "0 to 1.5 eV": 1.2}, "shares_at_the_fermi_level_percent": {"La 5d": 58, "In 5p": 25, "La 4f": 7, "Sr 4d": 5, "In 5s": 2, "the rest": 5}, "states_at_the_fermi_level_per_eV_per_atom_of_its_element": {"Sr 4d": 0.46, "La 5d": 0.98, "La 4f": 0.11, "In 5s": 0.037, "In 5p": 0.5}}, "ground_state": {"method": "r²SCAN", "program": "our DFT code", "energy_above_hull_meV_per_atom": 72, "magnetic_order": "ferromagnetic", "kind_of_order_is_decided_in_this_method": false}, "notes_on_the_results": {"notes": ["Within 1.5 eV of the Fermi level the density of states, per eV and atom and averaged over about 0.1 eV, is highest (2.56) at the upper end of that range. Within 1.5 eV of the Fermi level it is lowest (0.76) at −0.55 eV.", "The remaining notes are on the crystal's structure and ground state.", "The magnetic order is undecided, since the lowest states are too close to rank with confidence. DFT often gives a metal weak moments that the real one lacks, so this one's may not be real."]}, "run_times": {"this_property": ["Our DFT code, r²SCAN single point with density of states, 2 runs (12 atoms, 7×7×7 k-mesh, 12×12×12 k-mesh for the density of states, spin-polarised): 3.2 to 3.8 min each on 16 vCPUs (AMD EPYC).", "Of these, the runs added for the analysis of the shells (methods run: r²SCAN) used 51 vCPU-minutes.", "Of these, the runs added for the analysis of the Fermi level (methods run: r²SCAN) used 61 vCPU-minutes.", "A calculation may also rest on runs that weren't added for it."]}}